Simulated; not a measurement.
{"formula": "Ga2SbOCl7", "space_group": "P2_1/m", "property": "spin–orbit splittings at the band edges", "method": {"name": "r²SCAN with spin–orbit coupling", "program": "dft", "known_error": "In our tests on 11 semiconductors with no atom heavier than tellurium, r²SCAN's split-off energies were typically 5% under the measured ones (in Carrier and Wei, arXiv:cond-mat/0403409), while its gaps are usually too narrow, and its spin splittings have had only one test against measurement (Sakano et al., arXiv:1205.3005)."}, "notes": ["The bands, and so the gap, were made self-consistent with spin–orbit coupling, with no atom moved.", "The crystal has an inversion, which with time reversal keeps every level twofold, so no band's spins are split.", "Coordinates of k are in the reciprocal axes of the conventional cell.", "The remaining notes are on the crystal's structure and ground state.", "In a crystal of molecules, the gap in r²SCAN+rVV10 was typically 35 to 45% narrower than by G₀W₀ in our tests."], "structure": {"cell": {"a": 6.653, "b": 14.335, "c": 6.856, "beta": 117.08}, "sites": [["Ga", "4f", 0.1723, 0.1304, 0.0055], ["Sb", "2e", 0.3099, 0.25, 0.6731], ["O", "2e", 0.2153, 0.25, 0.9181], ["Cl", "2e", 0.9391, 0.25, 0.3964], ["Cl", "4f", 0.1758, 0.6077, 0.0791], ["Cl", "4f", 0.264, 0.0673, 0.7581], ["Cl", "4f", 0.4159, 0.1145, 0.3425]], "relaxed_in": "r²SCAN+rVV10", "starting_structure": "a calculated one from the Materials Cloud three-dimensional crystals database, as copied in the data set Massive Atomic Diversity"}, "values": {"r²SCAN_gap_without_the_coupling_eV": 4.3, "r²SCAN_gap_with_the_coupling_eV": 4.22, "valence_top_at": "near k = (0.04, 0, 0.1)", "conduction_bottom_at": "near k = (0.28, 0, −0.06)", "valence_spin_splitting_meV": 0, "valence_spin_splitting_coefficient_α_eV_Å": 0, "conduction_spin_splitting_meV": 0, "conduction_spin_splitting_coefficient_α_eV_Å": 0}, "ground_state": {"method": "r²SCAN+rVV10", "program": "dft", "energy_above_hull_meV_per_atom": 2, "magnetic_order": "none"}, "notes_on_the_results": {"notes": ["Without the coupling, neither edge is a threefold level that lies clear of the other bands, so no split-off energy is given."]}, "run_times": {"this_property": ["r²SCAN single point (22 atoms, 16 k-points): 12 s on 4 vCPUs (AMD EPYC).", "r²SCAN single point (22 atoms, 80 k-points): 16 s on 16 vCPUs (AMD EPYC).", "r²SCAN single point with band energies, 3 runs (22 atoms, 16 k-points): from 7 s (bands at 16 k-points) to 18 s (bands at 55 k-points) on 16 vCPUs (AMD EPYC), summing to 34 s.", "r²SCAN single point with band energies (22 atoms, 16 k-points, bands at 10 k-points): 19 s on 4 vCPUs (AMD EPYC).", "r²SCAN+SOC single point with band energies (22 atoms, 16 k-points, with a search for the band edges over many further k-points): 28 s on 16 vCPUs (AMD EPYC).", "Together these used 23 vCPU-minutes."]}}